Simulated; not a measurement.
{"material": "amorphous Al₄₉Ta₃₀Hf₂₁ oxide", "family": "amorphous high-κ oxides", "design": {"base": "Al", "second": "Hf", "second_percent": 21, "third": "Ta", "third_percent": 30, "fourth": null, "fourth_percent": 0, "nitrogen": 0}, "nominal_atomic_percent": {"Al": 16.87, "Hf": 7.23, "O": 65.58, "Ta": 10.33}, "method": "One cell of this glass, which learned potentials quenched from the melt and DFT then relaxed. One cell's values scatter about the glass's. Springs kept the hot anions from pairing. So fast a quench leaves more disorder than a real glass has, and the composition may really crystallise or unmix. VASP then calculated the cells in r²SCAN+rVV10 at one k-point, without spin. A cell counts as relaxed if no force is over 0.15 eV/Å. A learned potential proposes how the ions follow a strain or a field, and directions in which it slides are pinned. That can leave one cell's modulus a fifth too high. The moduli are Voigt's averages, an upper bound. Neighbours are counted within 1.32 times the cation's usual distance to its three nearest anions, and their means are over the cations. The mean bond length averages each kind of bond's median. The formation energy is from the elements' crystals and molecules, whose runs had their own cutoff and k-meshes, with no correction. The electrons' responses are plain r²SCAN's. The spectrum is of independent electrons on a finer mesh, with the empty bands raised by HSE06's shift. Tauc's line is fitted where α is 30,000 to 200,000 per cm, and no gap is given where it ends well below the cells' lowest transitions. The index is at 633 nm, from ε∞ in a finite field, with that spectrum's dispersion.", "check_against_measurements": {"summary": "Against measurements on dense films and bulk glasses of oxides and oxynitrides, this method's mean error, and its root-mean-square error in a change, were: density 1% low and 5% (45 cases); Young's modulus 18% low and 21% (29 cases); index 1% high and 3% (34 cases); dielectric constant κ 3% low and 37% (76 cases); Tauc gap 13% low and 23% (31 cases, and 1 with no value). Over amorphous materials of all sorts, they were 1% high and 2% for 50 bond lengths, and 1% high and 13% for 53 coordination numbers. No formation energy or thermal conductivity was compared.", "properties": {"density": {"bar": "met", "least_change_taken_as_resolved": "12%"}, "Young's modulus": {"bar": "missed, with an error in a change of 21% (23% among films), against a bar of 11% and 64% for predicting no change", "least_change_taken_as_resolved": "26%"}, "refractive index": {"bar": "missed, with an error in a change of 4.1% among films, against a bar of 3.5% and 19% for predicting no change", "least_change_taken_as_resolved": "7%"}, "dielectric constant κ": {"bar": "missed, with an error in a change of 37% (45% among films), against a bar of 15% and 90% for predicting no change", "least_change_taken_as_resolved": "57%"}, "Tauc gap": {"bar": "missed, with an error in a change of 23%, against a bar of 9% and 39% for predicting no change", "least_change_taken_as_resolved": "26%"}, "mean bond length": {"bar": "missed, with an error in a change of 2.7% among films, against a bar of 2% and 22% for predicting no change", "least_change_taken_as_resolved": "4%"}, "mean coordination number": {"bar": "missed, with an error in a change of 13% (15% among films), against a bar of 10% and 69% for predicting no change", "least_change_taken_as_resolved": "17%"}}}, "atoms_in_the_cell": {"Al": 16, "Hf": 7, "O": 63, "Ta": 10}, "density_g_per_cm3": 6.565, "youngs_modulus_gpa": 147.153, "mean_coordination": 5.212, "mean_bond_length_angstrom": 1.931, "formation_energy_ev_per_atom": -3.25, "static_dielectric_constant": 13.892, "refractive_index": 1.952, "tauc_gap_ev": 4.766, "bulk_modulus_gpa": 117.284, "shear_modulus_gpa": 56.997, "electronic_dielectric_constant": 3.699, "hse06_gap_between_levels_at_gamma_ev": 4.734, "failures": [], "structure_from_the_learned_potential": {"cubic_cell_side_angstrom": 10.459, "positions_angstrom": {"Al": [[3.971, 8.283, 1.153], [3.673, 3.139, 0.459], [10.402, 1.827, 6.546], [5.408, 0.74, 7.065], [1.424, 9.6, 2.539], [0.053, 2.775, 10.235], [8.576, 10.275, 4.856], [6.183, 0.835, 3.286], [8.545, 2.698, 2.326], [3.566, 0.779, 2.674], [5.651, 8.781, 8.433], [7.082, 2.914, 5.222], [3.214, 5.925, 3.367], [1.447, 0.159, 5.274], [1.151, 7.697, 5.12], [4.038, 2.681, 5.27]], "Hf": [[1.403, 2.99, 3.067], [6.287, 4.673, 2.225], [6.983, 7.564, 0.254], [9.385, 7.305, 2.979], [5.979, 1.346, 0.215], [3.92, 7.876, 6.205], [5.983, 5.368, 6.78]], "O": [[7.343, 8.325, 8.795], [2.486, 10.031, 8.364], [10.204, 8.715, 9.021], [2.698, 6.782, 4.821], [6.877, 1.756, 6.923], [7.344, 2.439, 9.521], [6.34, 5.701, 0.453], [9.959, 2.901, 3.322], [0.615, 8.42, 3.574], [10.081, 3.401, 5.995], [5.368, 3.183, 1.01], [2.536, 8.541, 0.063], [7.789, 4.462, 5.874], [4.047, 1.874, 9.686], [7.208, 3.362, 3.457], [9.607, 1.798, 0.933], [1.79, 0.655, 3.563], [1.596, 1.276, 6.636], [3.899, 5.185, 7.118], [10.202, 6.19, 4.602], [1.283, 1.664, 9.659], [3.053, 6.761, 1.746], [7.386, 1.168, 4.636], [8.228, 8.454, 4.423], [2.482, 3.141, 4.697], [0.761, 5.514, 7.153], [7.906, 0.022, 10.139], [4.703, 5.101, 3.233], [5.946, 9.629, 3.913], [8.432, 6.506, 7.036], [10.136, 0.467, 5.432], [5.144, 8.437, 10.14], [0.39, 9.803, 1.147], [9.613, 1.518, 8.065], [2.308, 9.123, 5.544], [7.366, 1.289, 1.905], [0.868, 3.861, 0.922], [5.085, 0.481, 1.749], [8.29, 8.492, 1.554], [3.16, 9.477, 2.305], [4.991, 9.513, 6.79], [5.335, 7.202, 7.586], [1.381, 6.389, 9.59], [2.869, 2.211, 1.77], [2.093, 3.385, 8.003], [5.481, 7.002, 5.075], [3.051, 4.637, 10.156], [6.655, 4.692, 8.437], [5.881, 0.234, 8.736], [8.546, 6.417, 9.919], [0.014, 8.133, 6.436], [7.57, 6.316, 3.024], [8.222, 9.838, 6.865], [2.632, 7.371, 7.704], [5.552, 7.799, 2.033], [0.039, 6.548, 1.526], [8.123, 4.024, 1.198], [9.599, 3.93, 9.268], [4.611, 1.493, 4.014], [4.037, 1.743, 6.835], [5.467, 3.659, 5.609], [1.875, 4.945, 2.835], [9.176, 10.423, 3.134]], "Ta": [[9.64, 5.195, 6.118], [1.654, 8.438, 8.982], [2.381, 5.192, 8.196], [7.891, 1.011, 8.415], [7.96, 4.672, 9.835], [1.558, 5.649, 0.943], [9.093, 10.408, 1.313], [6.443, 7.882, 3.728], [8.984, 8.249, 7.621], [2.594, 1.508, 8.37]]}}, "structure_relaxed_by_dft": {"cubic_cell_side_angstrom": 10.44, "positions_angstrom": {"Al": [[3.967, 8.275, 1.152], [3.67, 3.128, 0.453], [10.381, 1.808, 6.542], [5.417, 0.74, 7.025], [1.422, 9.576, 2.531], [0.051, 2.78, 10.215], [8.556, 10.236, 4.868], [6.172, 0.838, 3.281], [8.53, 2.696, 2.309], [3.555, 0.778, 2.675], [5.623, 8.777, 8.408], [7.076, 2.907, 5.204], [3.209, 5.907, 3.37], [1.451, 0.153, 5.261], [1.147, 7.673, 5.119], [4.02, 2.684, 5.261]], "Hf": [[1.394, 2.979, 3.055], [6.272, 4.662, 2.211], [6.965, 7.564, 0.246], [9.379, 7.282, 2.972], [5.958, 1.333, 0.209], [3.911, 7.84, 6.203], [5.975, 5.365, 6.74]], "O": [[7.317, 8.339, 8.771], [2.493, 10.007, 8.362], [10.162, 8.74, 9.031], [2.688, 6.762, 4.816], [6.889, 1.772, 6.923], [7.339, 2.449, 9.528], [6.335, 5.695, 0.433], [9.928, 2.887, 3.325], [0.617, 8.407, 3.577], [10.039, 3.381, 6.01], [5.36, 3.182, 1.011], [2.517, 8.515, 0.08], [7.769, 4.466, 5.832], [4.059, 1.869, 9.667], [7.183, 3.343, 3.438], [9.582, 1.799, 0.92], [1.783, 0.653, 3.552], [1.597, 1.261, 6.63], [3.891, 5.213, 7.057], [10.193, 6.177, 4.583], [1.302, 1.694, 9.652], [3.05, 6.752, 1.755], [7.365, 1.155, 4.645], [8.218, 8.423, 4.429], [2.462, 3.13, 4.694], [0.775, 5.499, 7.12], [7.837, 0.018, 10.147], [4.704, 5.094, 3.246], [5.943, 9.605, 3.888], [8.403, 6.485, 7.016], [10.124, 0.447, 5.427], [5.126, 8.456, 10.123], [0.392, 9.799, 1.147], [9.615, 1.488, 8.074], [2.31, 9.102, 5.545], [7.357, 1.284, 1.909], [0.851, 3.858, 0.934], [5.074, 0.486, 1.752], [8.267, 8.477, 1.556], [3.161, 9.458, 2.309], [4.983, 9.496, 6.763], [5.332, 7.191, 7.586], [1.355, 6.376, 9.556], [2.871, 2.212, 1.768], [2.117, 3.384, 7.97], [5.482, 6.977, 5.077], [3.049, 4.633, 10.141], [6.645, 4.672, 8.397], [5.873, 0.244, 8.698], [8.531, 6.437, 9.862], [0.03, 8.091, 6.462], [7.562, 6.301, 3.005], [8.212, 9.812, 6.836], [2.629, 7.361, 7.705], [5.548, 7.771, 2.014], [0.045, 6.559, 1.51], [8.116, 4.031, 1.191], [9.585, 3.935, 9.234], [4.598, 1.486, 4.015], [4.042, 1.747, 6.823], [5.46, 3.643, 5.594], [1.876, 4.931, 2.829], [9.149, 10.386, 3.144]], "Ta": [[9.618, 5.187, 6.106], [1.627, 8.419, 8.978], [2.383, 5.198, 8.17], [7.879, 1.017, 8.42], [7.936, 4.672, 9.805], [1.565, 5.641, 0.939], [9.065, 10.386, 1.323], [6.439, 7.854, 3.719], [8.955, 8.226, 7.629], [2.601, 1.504, 8.349]]}}, "run_times": ["melt and quench on the learned potential PET-MAD-S 1.6 (with VASP's single points, to correct its pressure), 6 runs (96 to 102 atoms): 5,918 to 6,504 s each on 4 vCPUs (AMD EPYC).", "r²SCAN+rVV10 relaxation in VASP, 6 runs (96 to 102 atoms): 287 to 862 s each on 16 vCPUs (AMD EPYC).", "r²SCAN response to a field in VASP, 4 runs (96 to 102 atoms): 714 to 1,773 s each on 16 vCPUs (AMD EPYC, Intel Xeon).", "r²SCAN+rVV10 force constants in VASP, 4 runs (96 to 102 atoms): 488 to 749 s each on 16 vCPUs (AMD EPYC).", "r²SCAN+rVV10 elastic constants in VASP, 6 runs (96 to 102 atoms): 841 to 1,891 s each on 16 vCPUs (AMD EPYC).", "HSE06 levels in VASP, 4 runs (96 to 102 atoms): 171 to 301 s each on 16 vCPUs (AMD EPYC).", "r²SCAN optical spectrum in VASP, 4 runs (96 to 102 atoms): 482 to 840 s each on 16 vCPUs (AMD EPYC)."]}